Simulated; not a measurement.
{"formula": "BiMgO2F", "space_group": "P4mm", "property": "Seebeck coefficient against doping and temperature", "of": {"carriers": "holes"}, "method": {"name": "Boltzmann equation at a constant relaxation time, on r²SCAN's bands with spin–orbit coupling", "program": "The DFT code and BoltzTraP2 26.3.1", "known_error": "In our only tests with gaps over 1 eV in r²SCAN, on three oxides and TiCoSb, whose gaps reach 2.2 eV, it fell short of all 14 measured coefficients, typically by a third."}, "notes": ["BoltzTraP2 interpolated the bands from 464 k-points that symmetry leaves distinct, and misses further points near the edges by about 1 meV.", "Each mass is that of one parabolic band with as many holes and the same conductivity or Seebeck coefficient.", "The values without an axis are for grains of all orientations side by side.", "While one sign of carrier conducts, the coefficient depends on how the relaxation time changes with energy, and not on its length. The second set of values has scattering in proportion to the density of states, which in doped crystals missed measurements by more, nearly always falling short, and sometimes had the wrong sign.", "Doping only moves the Fermi level in the static crystal's bands, which is crude at 10²¹ per cm³. Phonon drag and polarons are left out, and whether the crystal can be so doped or so heated isn't calculated.", "The remaining notes are on the crystal's structure and ground state.", "With spin–orbit coupling a gap in r²SCAN is usually too narrow, so it needn't be nearer the real one than the gap without."], "caution": "Some of these results are doubtful; see the notes after them.", "structure": {"cell": {"a": 3.836, "c": 4.833}, "sites": [["Bi", "1a", 0, 0, 0], ["Mg", "1b", 0.5, 0.5, 0.3704], ["O", "2c", 0.5, 0, 0.236], ["F", "1b", 0.5, 0.5, 0.7643]], "relaxed_in": "r²SCAN", "starting_structure": "a calculated one from the Open Quantum Materials Database"}, "values": {"net_doping_per_cm3": [1e+18, 1e+19, 1e+20, 1e+21], "seebeck_coefficient_microvolt_per_K": {"300 K": [729, 531, 335, 157], "600 K": [830, 631, 434, 242], "900 K": [874, 676, 478, 282]}, "seebeck_coefficient_with_scattering_by_density_of_states_microvolt_per_K": {"300 K": [669, 471, 277, 108], "600 K": [769, 571, 374, 188], "900 K": [828, 630, 432, 241]}, "seebeck_coefficient_by_axis_microvolt_per_K": {"a": {"300 K": [730, 532, 336, 158], "600 K": [831, 633, 436, 244], "900 K": [876, 678, 480, 284]}, "c": {"300 K": [716, 518, 322, 145], "600 K": [809, 611, 413, 222], "900 K": [850, 651, 453, 257]}}, "conductivity_over_relaxation_time_1e18_per_ohm_m_s": {"300 K": [0.014, 0.14, 1.4, 14], "600 K": [0.014, 0.14, 1.4, 14], "900 K": [0.014, 0.14, 1.4, 13]}, "conductivity_over_relaxation_time_by_axis_1e18_per_ohm_m_s": {"a": {"300 K": [0.019, 0.19, 1.9, 19], "600 K": [0.019, 0.19, 1.9, 19], "900 K": [0.019, 0.19, 1.9, 19]}, "c": {"300 K": [0.004, 0.04, 0.4, 3.8], "600 K": [0.0035, 0.035, 0.35, 3.3], "900 K": [0.003, 0.03, 0.3, 2.9]}}, "fermi_level_below_the_valence_band_top_eV": {"300 K": [-0.15, -0.09, -0.03, 0.05], "600 K": [-0.36, -0.24, -0.12, 0.01], "900 K": [-0.6, -0.42, -0.24, -0.05]}, "conductivity_mass_in_electron_masses": {"300 K": [2.0, 2.0, 2.0, 2.0], "600 K": [2.0, 2.0, 2.0, 2.0], "900 K": [2.1, 2.1, 2.1, 2.1]}, "seebeck_mass_in_electron_masses": {"300 K": [6.2, 6.2, 6.2, 6.5], "600 K": [6.7, 6.8, 6.8, 6.9], "900 K": [6.4, 6.4, 6.4, 6.3]}, "highest_power_factor_over_relaxation_time_1e10_W_per_m_K2_s": {"300 K": 35, "600 K": 82, "900 K": 110}, "doping_at_that_power_factor_per_cm3": {"300 K": 1e+21, "600 K": 1e+21, "900 K": 1e+21}, "seebeck_coefficient_at_that_power_factor_microvolt_per_K": {"300 K": 157, "600 K": 242, "900 K": 282}, "gap_of_these_bands_eV": 2.5}, "ground_state": {"method": "r²SCAN", "program": "dft", "energy_above_hull_meV_per_atom": 2, "magnetic_order": "none"}, "notes_on_the_results": {"notes": ["The bands have a gap of 2.50 eV, against a gap of 2.75 eV without spin–orbit coupling.", "Within 0.3 eV of their top, the valence bands have maxima at R (2 valleys), at M (one valley, 0.12 eV lower) and at A (one valley, 0.14 eV lower). Valleys with a barrier of under 15 meV between them count as one.", "The highest power factor is sought among the dopings of 10¹⁷ to 10²¹ per cm³ that give the coefficient the carriers' own sign, and leave the Fermi level within 0.5 eV of the gap. At 300, 600 and 900 K it is still rising at one of those limits.", "The remaining notes are on the crystal's structure and ground state.", "Without spin–orbit coupling, a wide gap in r²SCAN of an oxide of Bi is typically within about 10% of the measured edge of absorption."]}, "run_times": {"this_property": ["r²SCAN+SOC single point with band energies, 2 runs (5 atoms, 150 k-points): 9 s (bands at 11 k-points) and 15 s (bands at 60 k-points) on 4 vCPUs (Intel Xeon).", "r²SCAN+SOC single point with band energies, 2 runs (5 atoms, 150 k-points): 7 s (bands at 242 k-points) and 7 s (bands at 191 k-points) on 16 vCPUs (AMD EPYC).", "BoltzTraP2, band interpolation and Boltzmann transport (5 atoms, 10 bands, 464 irreducible k-points): 30 s on 4 vCPUs (Intel Xeon).", "BoltzTraP2, band interpolation and search for valleys (5 atoms, 10 bands, 464 irreducible k-points): 26 s on 4 vCPUs (Intel Xeon).", "Together these used 9.1 vCPU-minutes."]}}